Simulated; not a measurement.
{"formula": "SrMgNi2In4", "space_group": "Amm2", "property": "optical response and colour of a metal", "method": {"name": "r²SCAN", "program": "dft", "known_error": "In our tests on 21 metals, its reflectance near 633 nm missed the measured one by 4 percentage points in the median, but by 19 to 28 in copper, TiN and AuAl₂, and in an earlier test by 38 in VN."}, "notes": ["The spectrum is that of independent particles, without local fields or spin–orbit coupling. The free electrons' damping isn't calculated, but taken as 0.1 eV. The transitions between bands are smeared by 0.1 eV, and their lifetimes, which would smooth peaks and dips, are left out.", "A reflectance is a flat surface's at normal incidence, and the colour is that of its mirror reflection in daylight. They and ε are means over polarisations. The film is free-standing and has that mean ε, and the sunlight is AM1.5G. The sphere is far smaller than the wavelength, and a value for a range is a mean over photon energy.", "The lowest plasmon is taken as the first energy at which ε₁ rises through zero with an ε₂ under 2, or under 5 if that zero is sharp. The strongest peak of energy loss can lie far higher. Over 8 eV ε₁ often grazes zero, so the plasmon can be many eV wide, and another zero could have counted. Its energy hasn't been tested against measurement."], "structure": {"cell": {"a": 7.612, "b": 4.341, "c": 10.202}, "sites": [["Sr", "2a", 0, 0, 0], ["Mg", "2b", 0.5, 0, 0.1183], ["Ni", "2a", 0, 0, 0.2808], ["Ni", "2b", 0.5, 0, 0.8483], ["In", "4c", 0.2094, 0, 0.708], ["In", "4c", 0.3101, 0, 0.4079]], "relaxed_in": "r²SCAN", "starting_structure": "a calculated one from the Open Quantum Materials Database"}, "values": {"unscreened_plasma_energy_of_free_electrons_eV": 4.44, "least_unscreened_plasma_energy_over_polarisations_eV": 3.84, "polarisation_of_plasmon_and_onset": "along b", "lowest_plasmon_eV": 11.97, "interband_onset_eV": null, "reflectance_percent": {"450 nm": 55, "550 nm": 55, "633 nm": 56, "650 nm": 56}, "permittivity_at_633_nm": {"ε1": -1.9, "ε2": 21}, "interband_ε2": {"0.5 eV": 55, "0.75 eV": 50, "1 eV": 34, "1.25 eV": 28, "1.5 eV": 22, "2 eV": 21, "3 eV": 15, "5 eV": 5.2}, "plasmonic_quality_−ε1/ε2_at_633_nm": 0.09, "colour_CIELAB": {"L*": 79, "a*": 1, "b*": 0, "C*": 1}, "sunlight_absorbed_by_an_opaque_piece_percent": 38, "daylight_through_a_10_nm_film_percent": 23, "width_of_hyperbolic_range_eV": 0.0, "absorption_of_a_small_sphere_in_water_um2_per_um3": {"400 to 700 nm": 15, "700 to 1350 nm": 5.6}, "mean_interband_ε2_from_800_to_2500_nm": 37}, "ground_state": {"method": "r²SCAN", "program": "dft", "energy_above_hull_meV_per_atom": 93, "magnetic_order": "none"}, "notes_on_the_results": {"notes": ["The free electrons' plasma energy is 4.44 eV (4.6 along a, 4.8 along b and 3.8 along c). The plasmon is given for light polarised along b, where the crystal conducts best. That polarisation's ε₁ first rises through zero at 1.97 eV, but with an ε₂ of 17 that is too damped to count as a plasmon. The lowest zero that is sharp, or has little loss, is the plasmon at 11.97 eV.", "For light polarised along b, the ε₂ of the transitions between bands is already over 1 at 0.3 eV, the lowest energy that is looked at, so no onset is given. A clear window, in which it stays under 1 just above the plasmon, is looked for only where the plasmon lies under 5 eV.", "At 633 nm, by axis, ε is −3.5 + 18i along a, −0.07 + 17i along b and −2.1 + 30i along c. Depending on the polarisation, it reflects 56% along a, 51% along b and 61% along c, a contrast of 10 points.", "The absorption of a small sphere of it in water has no strong, clear peak between 0.5 and 5 eV, but rises to 98 μm² per μm³ by 5 eV. The sphere's plasmon needs ε₁ near −3.5 and a small ε₂.", "From 1.98 eV to 2.64 eV, ε₁ is negative for one polarisation and positive for another, and that is the widest of several such stretches. But to count as hyperbolic it has to be larger in size than ε₂ in both, and no such range is 0.05 eV wide. Within that stretch it comes nearest at 2.44 eV, where ε is −2.3 + 15i along a, 1.7 + 17i along b and −9.7 + 19i along c."]}, "run_times": {"this_property": ["r²SCAN single point with independent-particle optics (8 atoms, 400 k-points, 200-point k-mesh for the optics, 120 bands, k·p interpolation between the k-points): 2.0 min on 4 vCPUs (AMD EPYC)."]}}